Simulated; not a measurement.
{"material": "amorphous Si₇₄N₁₇H₉ at 2.413 g/cm³", "family": "covalent amorphous films", "design": {"base": "Si", "second": "H", "second_percent": 9, "third": "N", "third_percent": 17, "fourth": null, "fourth_percent": 0, "packing": 99}, "nominal_atomic_percent": {"H": 9.0, "N": 17.0, "Si": 74.0}, "method": "One cell of this glass, which learned potentials quenched from the melt and DFT then relaxed. One cell's values scatter about the glass's. Springs hindered gas molecules from forming while it was hot, and where there is Si they also hinder any O from bonding to C or H. The density is an input. So fast a quench leaves far more dangling bonds than a real film has, and the composition may really crystallise or unmix. VASP then calculated the cells in r²SCAN+rVV10 at one k-point, without spin. A cell counts as relaxed if no force is over 0.15 eV/Å. A learned potential proposes how the ions follow a strain or a field, and directions in which it slides are pinned. That can leave one cell's modulus a fifth too high. The moduli are Voigt's averages, an upper bound. Neighbours are counted within 0.4 Å of the sum of their covalent radii but not across four-membered rings, and their means are over the atoms other than hydrogen. The mean bond length averages each kind of bond's median, and leaves out bonds to hydrogen. The formation energy is from the elements' crystals and molecules, whose runs had their own cutoff and k-meshes, with no correction. The electrons' responses are plain r²SCAN's. The spectrum is of independent electrons on a finer mesh, with the empty bands raised by HSE06's shift. The index is at 633 nm, from ε∞ in a finite field, with that spectrum's dispersion. A defect's absorption can pull a cell's index below √ε∞.", "check_against_measurements": {"summary": "Against measurements on deposited films, at their measured densities, this method's mean error, and its root-mean-square error in a change, were: Young's modulus 15% high and 31% (9 cases, and 4 with no value); index 31% high and 76% (10 cases, and 7 with no value); dielectric constant κ 4% low and 23% (13 cases, and 1 with no value). Over amorphous materials of all sorts, they were 1% high and 2% for 50 bond lengths, and 1% high and 13% for 53 coordination numbers. The index did no better than predicting no change. No formation energy or thermal conductivity was compared.", "properties": {"Young's modulus": {"bar": "missed, with an error in a change of 31%, against a bar of 22% and 143% for predicting no change", "least_change_taken_as_resolved": "37%"}, "dielectric constant κ": {"bar": "missed, with an error in a change of 23%, against a bar of 15% and 40% for predicting no change", "least_change_taken_as_resolved": "27%"}, "mean bond length": {"bar": "missed, with an error in a change of 2.7% among films, against a bar of 2% and 22% for predicting no change", "least_change_taken_as_resolved": "4%"}, "mean coordination number": {"bar": "missed, with an error in a change of 13% (15% among films), against a bar of 10% and 69% for predicting no change", "least_change_taken_as_resolved": "17%"}}, "failed": {"refractive index": "an error in a change of 76%, against a bar of 3.5% and 18% for predicting no change"}}, "atoms_in_the_cell": {"H": 10, "N": 18, "Si": 80}, "density_g_per_cm3": 2.413, "youngs_modulus_gpa": 125.095, "mean_coordination": 3.806, "mean_bond_length_angstrom": 2.168, "formation_energy_ev_per_atom": -0.082, "pressure_gpa": 1.471, "bulk_modulus_gpa": 88.864, "shear_modulus_gpa": 49.43, "hse06_gap_between_levels_at_gamma_ev": 0.567, "failures": ["It gave no response to a field. Its ε∞ was very uneven or far too large, as a level in the gap can make it, and is left out."], "structure_from_the_learned_potential": {"cubic_cell_side_angstrom": 11.997, "positions_angstrom": {"H": [[11.0, 10.842, 6.044], [7.46, 11.41, 1.541], [1.304, 10.756, 3.241], [0.94, 11.518, 6.677], [10.182, 6.468, 9.675], [5.525, 10.8, 2.69], [5.109, 9.779, 9.201], [2.614, 3.372, 4.46], [4.1, 2.659, 6.129], [11.753, 9.256, 3.677]], "N": [[10.698, 10.816, 1.851], [11.259, 0.394, 4.004], [6.723, 1.278, 4.14], [7.216, 5.906, 4.692], [5.302, 3.708, 3.986], [9.374, 10.169, 4.203], [9.016, 0.623, 5.482], [6.188, 4.073, 6.54], [8.959, 3.184, 4.147], [9.233, 11.151, 7.821], [6.647, 10.452, 5.057], [0.057, 5.667, 11.582], [6.779, 0.505, 6.966], [0.167, 4.867, 8.88], [9.041, 0.988, 2.562], [3.5, 5.119, 5.595], [11.685, 1.646, 1.43], [11.044, 3.126, 10.926]], "Si": [[2.959, 8.423, 7.948], [11.812, 5.24, 1.264], [8.909, 7.173, 10.548], [2.565, 10.573, 8.775], [8.326, 3.929, 2.676], [2.033, 7.991, 4.3], [8.432, 1.524, 4.116], [3.085, 5.919, 1.849], [6.066, 10.957, 1.319], [0.256, 4.302, 10.53], [9.346, 3.253, 10.457], [4.977, 0.509, 11.916], [3.93, 11.851, 5.474], [8.061, 9.449, 5.109], [6.457, 6.784, 7.944], [1.283, 7.633, 6.448], [6.063, 4.854, 11.751], [3.87, 9.082, 3.386], [11.29, 8.239, 7.559], [3.895, 6.691, 4.954], [6.493, 0.272, 10.201], [3.455, 0.461, 7.649], [1.716, 1.872, 8.305], [10.927, 5.966, 8.303], [5.332, 7.011, 0.524], [9.131, 7.64, 2.353], [10.716, 0.491, 2.374], [10.696, 11.591, 8.679], [8.488, 0.593, 7.141], [1.741, 1.36, 10.596], [3.119, 7.67, 0.101], [9.116, 9.449, 7.279], [5.148, 2.714, 0.92], [10.416, 3.624, 5.017], [6.433, 3.311, 8.111], [5.478, 2.143, 3.23], [2.431, 3.53, 10.97], [1.031, 6.436, 2.837], [5.039, 9.778, 5.288], [6.417, 9.032, 0.034], [8.765, 2.805, 8.223], [8.683, 8.648, 0.313], [0.87, 7.103, 11.153], [9.525, 4.616, 6.934], [0.137, 0.684, 7.168], [11.813, 1.685, 5.096], [0.244, 9.864, 9.058], [2.582, 10.799, 2.489], [7.825, 8.365, 8.872], [3.075, 11.47, 10.925], [2.24, 9.897, 0.361], [7.368, 5.367, 6.313], [3.441, 0.8, 3.39], [10.446, 9.503, 3.021], [6.22, 0.124, 5.369], [5.659, 5.047, 9.428], [2.704, 7.044, 9.816], [11.655, 1.633, 11.645], [8.089, 1.933, 1.44], [9.541, 5.49, 1.548], [1.743, 2.299, 3.961], [2.954, 3.679, 1.182], [0.204, 9.284, 11.345], [5.167, 7.029, 2.874], [5.686, 1.105, 8.196], [10.321, 10.273, 0.248], [0.295, 4.755, 4.2], [10.16, 0.097, 10.876], [1.776, 5.249, 5.989], [0.69, 3.042, 1.994], [6.355, 4.984, 3.42], [7.356, 7.505, 3.938], [1.561, 4.202, 8.009], [4.849, 7.933, 6.706], [3.361, 4.889, 9.338], [8.284, 1.351, 11.227], [6.423, 9.922, 9.901], [4.731, 3.881, 5.61], [10.193, 11.455, 4.987], [8.382, 5.135, 11.517]]}}, "structure_relaxed_by_dft": {"cubic_cell_side_angstrom": 11.997, "positions_angstrom": {"H": [[11.013, 10.871, 6.011], [7.51, 11.322, 1.643], [1.254, 10.881, 3.306], [1.014, 11.517, 6.613], [10.192, 6.494, 9.683], [5.447, 10.725, 2.65], [5.142, 9.799, 9.117], [2.491, 3.418, 4.537], [4.068, 2.653, 6.168], [11.751, 9.261, 3.597]], "N": [[10.637, 10.848, 1.819], [11.203, 0.436, 3.976], [6.678, 1.297, 4.153], [7.212, 5.914, 4.688], [5.254, 3.729, 4.033], [9.359, 10.177, 4.177], [8.988, 0.627, 5.469], [6.175, 4.084, 6.555], [8.938, 3.199, 4.141], [9.244, 11.145, 7.79], [6.635, 10.448, 5.041], [0.056, 5.67, 11.642], [6.764, 0.491, 6.967], [0.152, 4.894, 8.917], [8.961, 1.007, 2.538], [3.461, 5.13, 5.641], [11.637, 1.657, 1.405], [11.08, 3.109, 10.914]], "Si": [[2.945, 8.413, 7.939], [11.801, 5.233, 1.332], [8.848, 7.138, 10.514], [2.608, 10.577, 8.793], [8.305, 3.947, 2.661], [2.037, 8.003, 4.273], [8.394, 1.536, 4.104], [3.073, 5.853, 1.842], [6.122, 10.879, 1.336], [0.268, 4.322, 10.57], [9.38, 3.228, 10.43], [5.053, 0.438, 11.925], [3.897, 11.819, 5.483], [8.056, 9.437, 5.082], [6.419, 6.802, 7.923], [1.282, 7.662, 6.43], [6.103, 4.835, 11.767], [3.868, 9.086, 3.275], [11.307, 8.289, 7.566], [3.9, 6.671, 4.903], [6.553, 0.257, 10.182], [3.473, 0.472, 7.656], [1.719, 1.875, 8.323], [10.948, 6.001, 8.292], [5.351, 7.011, 0.503], [9.114, 7.665, 2.312], [10.644, 0.527, 2.346], [10.733, 11.597, 8.615], [8.473, 0.587, 7.127], [1.8, 1.379, 10.622], [3.148, 7.701, 0.125], [9.121, 9.437, 7.243], [5.539, 2.542, 0.986], [10.379, 3.632, 5.038], [6.433, 3.32, 8.126], [5.389, 2.16, 3.294], [2.455, 3.556, 11.058], [1.05, 6.407, 2.886], [5.014, 9.759, 5.237], [6.456, 8.998, 11.966], [8.768, 2.793, 8.21], [8.73, 8.648, 0.25], [0.947, 7.084, 11.245], [9.501, 4.636, 6.956], [0.186, 0.664, 7.133], [11.762, 1.7, 5.1], [0.28, 9.891, 9.077], [2.524, 10.835, 2.537], [7.826, 8.355, 8.827], [3.113, 11.465, 10.956], [2.229, 9.915, 0.405], [7.345, 5.387, 6.312], [3.391, 0.844, 3.425], [10.42, 9.523, 2.979], [6.206, 0.119, 5.365], [5.671, 5.044, 9.447], [2.726, 7.085, 9.842], [11.688, 1.611, 11.631], [8.043, 1.968, 1.356], [9.534, 5.499, 1.56], [1.669, 2.331, 3.969], [3.032, 3.591, 1.277], [0.241, 9.266, 11.348], [5.157, 6.956, 2.842], [5.691, 1.112, 8.211], [10.357, 10.282, 0.205], [0.277, 4.766, 4.263], [10.223, 0.083, 10.801], [1.752, 5.276, 6.063], [0.676, 3.039, 1.98], [6.334, 4.975, 3.425], [7.329, 7.499, 3.9], [1.576, 4.22, 8.07], [4.811, 7.926, 6.66], [3.373, 4.908, 9.419], [8.356, 1.31, 11.197], [6.444, 9.921, 9.852], [4.694, 3.891, 5.657], [10.17, 11.467, 4.968], [8.419, 5.093, 11.512]]}}, "run_times": ["melt and quenches on learned NEPs in LAMMPS, and an anneal on PET-MAD-S 1.6, 6 runs (107 to 108 atoms): 4,095 to 4,247 s each on 4 vCPUs (AMD EPYC).", "r²SCAN+rVV10 relaxation in VASP, 6 runs (107 to 108 atoms): 422 to 1,215 s each on 16 vCPUs (AMD EPYC).", "r²SCAN response to a field in VASP, 3 runs (107 to 108 atoms): 2,079 to 2,727 s each on 16 vCPUs (AMD EPYC).", "r²SCAN+rVV10 force constants in VASP, 3 runs (107 to 108 atoms): 641 to 907 s each on 16 vCPUs (AMD EPYC).", "r²SCAN+rVV10 elastic constants in VASP, 6 runs (107 to 108 atoms): 747 to 1,265 s each on 16 vCPUs (AMD EPYC, Intel Xeon).", "HSE06 levels in VASP, 4 runs (107 to 108 atoms): 103 to 135 s each on 16 vCPUs (AMD EPYC).", "r²SCAN optical spectrum in VASP, 4 runs (107 to 108 atoms): 619 to 720 s each on 16 vCPUs (AMD EPYC).", "r²SCAN response to a field in VASP, with no result: 84 s on 16 vCPUs (AMD EPYC)."]}